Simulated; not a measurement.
{"formula": "LaInS3", "space_group": "Pnma", "property": "effective masses", "method": {"name": "r²SCAN without spin–orbit coupling or phonons, as the bare bands' conductivity masses, averaged over each edge's carriers at 300 K", "program": "The DFT code and BoltzTraP2 26.3.1", "known_error": "In our tests against HSE06 with spin–orbit coupling, r²SCAN's mean masses were 8% off for the electrons of 12 semiconductors and 13% off for the holes of nine, which were mostly too light."}, "notes": ["A carrier's mass is the harmonic mean over directions.", "The distance to the next band is the least at one k-point, among the states within 0.1 eV of the edge.", "Coordinates of k are in the reciprocal axes of the conventional cell.", "The remaining notes are on the crystal's structure and ground state.", "The gap in r²SCAN is typically 20 to 30% too narrow, by our tests."], "structure": {"cell": {"a": 8.061, "b": 4.034, "c": 13.656}, "sites": [["La", "4c", 0.0942, 0.25, 0.1692], ["In", "4c", 0.3387, 0.25, 0.9414], ["S", "4c", 0.1824, 0.25, 0.783], ["S", "4c", 0.3491, 0.25, 0.5118], ["S", "4c", 0.4756, 0.25, 0.1151]], "relaxed_in": "r²SCAN", "starting_structure": "a calculated one from the Open Quantum Materials Database"}, "values": {"electron_mass_mₑ": 0.61, "electron_masses_by_direction_mₑ": {"along b": 0.36, "along a": 0.91, "along c": 0.92}, "electron_density_of_states_mass_mₑ": 1.0, "effective_density_of_conduction_states_at_300_K_per_cm3": 2.7e+19, "conduction_bottom_at": "near k = (0.33, 0, 0)", "distance_to_the_next_conduction_band_eV": 0.0, "hole_mass_mₑ": 1.3, "hole_masses_by_direction_mₑ": {"along b": 0.74, "along a": 1.0, "along c": 18}, "hole_density_of_states_mass_mₑ": 3.5, "effective_density_of_valence_states_at_300_K_per_cm3": 1.6e+20, "valence_top_at": "near k = (0, 0.2, 0)", "distance_to_the_next_valence_band_eV": 0.0}, "ground_state": {"method": "r²SCAN", "program": "dft", "energy_above_hull_meV_per_atom": 20, "magnetic_order": "none"}, "run_times": {"this_property": ["r²SCAN single point with band energies, 6 runs (20 atoms, 24 k-points): from 12 s (bands at 36 k-points) to 63 s (bands at 320 k-points) on 16 vCPUs (AMD EPYC), summing to 4.0 min.", "r²SCAN single point with band energies (20 atoms, 24 k-points, bands at 2 k-points): 11 s on 4 vCPUs (AMD EPYC).", "BoltzTraP2, band interpolation and Boltzmann transport (20 atoms, 5 bands, 582 irreducible k-points): 17 s on 4 vCPUs (AMD EPYC).", "Together these used 65 vCPU-minutes."]}}